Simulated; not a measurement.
{"property": "adsorption energy beyond DFT", "adsorbate": "NH3", "adsorbate_name": "ammonia", "adsorbate_formula": "H3N", "surface": "α-quartz SiO₂(10-10) with 7.6 vicinal silanols per nm²", "series": ["Adsorption of the hydrides of C, N, O and F on α-quartz SiO₂(10-10) with 7.6 vicinal silanols per nm², changing the element", "Adsorption of NHx on α-quartz SiO₂(10-10) with 7.6 vicinal silanols per nm², changing the number of H", "Adsorption of NH3 on hydroxylated SiO₂, changing its form and face"], "definition": "The energy of the slab with one adsorbate, less those of the relaxed clean slab and the free adsorbate, so that a negative one means binding. It has no zero-point, thermal or spin–orbit term.", "slab": "The slab was cut from the bulk crystal, with six planes of Si. Its lowest layers are held at the bulk's places, and their cut bonds are capped with OH. Its top was annealed with the learned potential PET-MAD-S 1.6, and r²SCAN+rVV10 then chose among several forms. Its cell has 30 Si, 70 O and 20 H, and one adsorbate on one side, which is 0.76 per nm².", "structures": "A value beyond DFT is from single points on r²SCAN+rVV10's lattice and structures, and not at its own minimum. The structure with the adsorbate is the lowest found in which it stays whole, from poses that learned potentials proposed. No atom of it is within bonding distance of the surface. It donates 1 hydrogen bond and accepts 1 hydrogen bond.", "methods": {"RPA": "Exact exchange and the RPA's correlation on PBEsol's orbitals, with PAW, cutoffs of 570 eV for the orbitals and 200 eV for the response, and the DFT code's own corrections for that cutoff and for the mesh. It takes the whole slab, without spin, in a cell 22 Å high, with the Γ point, and the free adsorbate in a box. rSE adds renormalised single excitations.", "CCSD(T)-corrected": "The slab's value in RPA+rSE, plus CCSD(T)'s less RPA+rSE's on the slab's atoms that lie round the adsorbate, which are cut alike from the clean slab. With H on their 11 cut bonds they make the cluster H16O12Si7. CCSD(T) is MP2, extrapolated from triple- and quadruple-zeta sets with half of the counterpoise correction, plus its difference from MP2 in the smaller set, with frozen cores, frozen natural orbitals and a tolerance of 1 meV. The sets are correlation-consistent, with diffuse functions on N and O. The cluster's RPA is extrapolated like its MP2, and its functionals take the larger set.", "the functionals": "Plane-wave PAW DFT, with a dipole correction and Gaussian smearing of 0.01 eV, extrapolated to none. r²SCAN+rVV10 relaxed the slabs at a cutoff of 570 eV with the Γ point. rev-vdW-DF2, RPBE-D3, HSE06-D3 and ωB97M-V are self-consistent single points on those structures, at 510 eV (570 for ωB97M-V). D3 is the dftd3 library's, with zero damping for RPBE and Becke–Johnson damping for HSE06. The free adsorbate is in a box, at Γ. The DFT code's cutoffs are the middle of a smooth edge, and its single points have its search for lower electronic states. The slab's runs have no spin, and that with the adsorbate was tested for a magnetic state."}, "known_errors": {"beyond DFT": "Against 14 measured energies of small molecules on hydroxylated silica, CCSD(T)-corrected erred by 0.43 eV (79%) on average, nearly all by binding too strongly, which missed our marks; r²SCAN+rVV10 erred by 0.51 eV (95%) in the same cases. All but one set a powder against the best site of one patch of glass, which is a hollow or a strained Si. In tests of convergence alone, a finer mesh or a higher response cutoff moved the RPA by 0.01 eV (1%) on average. A larger cluster moved the corrected value by 0.01 eV (1%). It also keeps the difference between RPA+rSE in plane waves and in Gaussians, which was 0.02 eV (2%) on average and 0.09 eV at most.", "the functionals": "Against 14 measured energies of small molecules on hydroxylated silica, r²SCAN+rVV10 failed our check. It missed them by 0.51 eV on average (95% of their mean), mostly binding too strongly, and changes between like cases by 0.30 eV (326%). The other methods' errors in the energies were 83% in rev-vdW-DF2, 78% in RPBE-D3, 101% in HSE06-D3 and 93% in ωB97M-V. All but one of those cases set a powder against the best site of a small patch of glass, which has deep hollows and strained Si. They leave out additions across a Si–O bond, by a rule made after the first results. On quartz, the one crystal, r²SCAN+rVV10's error was 5%. In 76 adsorptions of molecules on silicon and, less often, its oxide and nitride, mostly weak ones, the mean differences from our values corrected to CCSD(T) were 8% (0.05 eV) for r²SCAN+rVV10, 10% for rev-vdW-DF2, 12% for ωB97M-V, 15% for RPBE-D3 and 17% for HSE06-D3. In 70 random cases, two searches that were at least as thorough as this one differed by over 0.05 eV in five (by up to 1.2 eV, or about 50%), and in a sixth only one of them found a minimum with the molecule whole. So a lower structure is missed in a few per cent or more. In 25 cases, 1.3 to 2 times the area moved the energy by 0.02 eV on average (1%), and 0.19 at most. In 27 cases on nine crystalline faces, a slab half as thick again moved it by 0.01 eV on average (1%) and 0.08 at most, but on rutile TiO₂(110) the thickness moved it by up to 0.3 eV (12%)."}, "adsorption_energy_eV": {"CCSD(T)-corrected": -0.66, "RPA+rSE": -0.68, "RPA": -0.58, "r²SCAN+rVV10": -0.75, "rev-vdW-DF2": -0.72, "RPBE-D3": -0.66, "HSE06-D3": -0.73, "ωB97M-V": -0.65}, "agreement": "All the methods agree on the sign.", "by_how_much_each_binds_more_than_that_CCSD(T)_value_percent": {"RPA+rSE": 3, "RPA": -12, "r²SCAN+rVV10": 14, "rev-vdW-DF2": 9, "RPBE-D3": 0, "HSE06-D3": 11, "ωB97M-V": -2}, "parts_of_RPA+rSE_eV": {"without_correlation": -0.01, "RPA_correlation": -0.57, "single_excitations": -0.1}, "the_cluster": {"adsorption_energy_on_it_alone_eV": {"r²SCAN+rVV10": -0.57, "ωB97M-V": -0.47, "Hartree–Fock": -0.09, "MP2": -0.5, "RPA": -0.41, "RPA+rSE": -0.49, "CCSD(T)": -0.47}, "the_slab's_CCSD(T)_value_with_r²SCAN+rVV10_in_place_of_RPA+rSE_eV": -0.64, "whole_counterpoise_correction_of_extrapolated_MP2_eV": 0.009, "largest_T1_diagnostic": 0.012, "structure": {"about": "In Å, with z along the outward normal. The cluster's last 11 H are its caps.", "adsorbate": ["N 0.00 0.00 0.00", "H -0.10 1.01 -0.06", "H -0.91 -0.42 -0.18", "H 0.28 -0.22 0.95"], "cluster": ["Si -0.27 -0.99 -5.17", "O 1.08 -0.43 -4.48", "O -1.49 -1.11 -4.12", "O -0.84 2.02 -3.17", "O 0.77 -5.00 -3.15", "O 3.46 -0.27 -3.37", "Si -2.43 2.30 -3.11", "Si -0.82 -4.78 -3.02", "Si 1.88 -0.09 -3.11", "Si -2.08 -2.03 -2.93", "Si 0.62 2.67 -2.91", "Si 2.23 -4.35 -2.91", "O -1.06 -3.24 -2.61", "O 1.66 1.46 -2.70", "O -3.06 1.37 -1.92", "O 1.40 -1.04 -1.90", "H -3.99 1.49 -1.67", "H 0.87 -0.61 -1.11", "O -2.25 -1.17 -1.58", "O 0.73 3.54 -1.55", "O 2.41 -3.44 -1.59", "H -2.64 -0.27 -1.68", "H 0.30 4.43 -1.55", "H 2.01 -2.54 -1.62", "H -0.66 -0.06 -6.26", "H 0.01 -2.34 -5.72", "H 4.31 0.10 -3.12", "H -3.07 1.98 -4.41", "H -2.60 3.73 -2.76", "H -1.51 -5.10 -4.30", "H -1.30 -5.68 -1.95", "H -3.36 -2.66 -3.34", "H 1.04 3.51 -4.06", "H 2.64 -3.56 -4.09", "H 3.18 -5.48 -2.71"]}}, "run_times": ["r²SCAN+rVV10 and ωB97M-V on capped clusters or the free adsorbate, in a quadruple-zeta basis, in the DFT code (39 atoms): 11 s on one H100.", "r²SCAN+rVV10 and ωB97M-V on capped clusters or the free adsorbate, in a quadruple-zeta basis, in the DFT code (4 atoms): 3 s on 16 vCPUs (AMD EPYC).", "MP2 on capped clusters or the adsorbate, in triple- and quadruple-zeta bases, in the DFT code (39 atoms): 110 s on one H100.", "MP2 on capped clusters or the adsorbate, in triple- and quadruple-zeta bases, in the DFT code (4 atoms): 3 s on 16 vCPUs (AMD EPYC).", "the RPA on PBEsol's orbitals, for capped clusters or the adsorbate, in triple- and quadruple-zeta bases, in the DFT code (39 atoms): 116 s on one H100.", "the RPA on PBEsol's orbitals, for capped clusters or the adsorbate, in triple- and quadruple-zeta bases, in the DFT code (4 atoms): 3 s on 16 vCPUs (AMD EPYC).", "CCSD(T) on capped clusters or the free adsorbate, in a triple-zeta basis, in the DFT code (39 atoms): 36 s on one H100.", "CCSD(T) on capped clusters or the free adsorbate, in a triple-zeta basis, in the DFT code (4 atoms): 3 s on 16 vCPUs (AMD EPYC).", "the RPA on PBEsol's orbitals, in the DFT code, 2 runs (120 to 124 atoms): 53 s each on one H100.", "the RPA on PBEsol's orbitals, for the free adsorbate, in the DFT code (4 atoms): 13 s on one H100."]}